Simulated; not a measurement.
{"formula": "SrIrPdGa2", "space_group": "P4/nmm", "property": "orbital make-up of the electronic states", "method": {"name": "r²SCAN, with Löwdin's projections of the states", "program": "our DFT code", "known_error": "In our tests on 61 crystals, our DFT code and VASP agreed within 0.05 eV on a centre and 1 point on a share nine times in ten, but another choice of orbitals often changes a share by 10 to 60% of itself, and typically moves a centre by 0.1 eV, or by 0.3 for an early metal's d and 0.7 for a metal's p."}, "notes": ["Our DFT code projects the states on free atoms' orbitals, made orthogonal by Löwdin's method, and our own script averages over energy, so counts and shares are approximate.", "A shell's centre is the mean energy of the middle 80% of its filled states, over all its element's atoms, and its marks are the means around their 10% and 90% points. Its count includes its share of the bonds, so a formally empty shell has one too.", "Energies are from the Fermi level, and states are counted down to −12 eV, or −17 for Ga 4s and Ga 4p. A shell may have gaps between its marks, so its centre is a mean and needn't be a level. Weight in a distant band can pull a mark far out, and the centre too.", "Densities of states are of both spins, and are converged to about 5%, except beside narrow peaks and in dips. Those at the Fermi level are averaged over about 0.1 eV, so beside a steep edge they take in its tail.", "The rest of the states lies in shells that aren't named, such as most elements' outer s, or in no orbital, as between the atoms. Most metals' empty p shells aren't projected on, so their neighbours' counts and shares take in part of that weight.", "The empty d shell of Sr is projected on for the shares, and not for the counts.", "The d shell of Sr is wide enough to take in part of the neighbours' states, so its weight at the Fermi level can be too high.", "These states are calculated without spin–orbit coupling, which would split Ir 5d."], "structure": {"origin_choice": 2, "cell": {"a": 4.361, "c": 10.248}, "sites": [["Sr", "2c", 0.25, 0.25, 0.2365], ["Ir", "2a", 0.75, 0.25, 0], ["Pd", "2c", 0.25, 0.25, 0.6277], ["Ga", "2b", 0.75, 0.25, 0.5], ["Ga", "2c", 0.25, 0.25, 0.8819]], "relaxed_in": "r²SCAN", "starting_structure": "a calculated one from the Open Quantum Materials Database"}, "values": {"filled_shells": {"Ir 5d": {"electrons_per_atom": 8.2, "centre_eV": -2.38, "lower_mark_eV": -4.5, "upper_mark_eV": -1.0}, "Pd 4d": {"electrons_per_atom": 9.3, "centre_eV": -3.46, "lower_mark_eV": -4.7, "upper_mark_eV": -2.3}, "Ga 4s": {"electrons_per_atom": 1.3, "centre_eV": -6.62, "lower_mark_eV": -8.6, "upper_mark_eV": -1.7}, "Ga 4p": {"electrons_per_atom": 2.2, "centre_eV": -2.97, "lower_mark_eV": -5.9, "upper_mark_eV": -0.5}}, "states_at_the_fermi_level_per_eV_per_atom": 0.41, "mean_states_per_eV_per_atom_in_ranges_from_the_fermi_level": {"−1.5 to 0 eV": 0.54, "−0.3 to 0 eV": 0.4, "0 to 0.3 eV": 0.41, "0 to 1.5 eV": 0.4}, "shares_at_the_fermi_level_percent": {"Ga 4p": 44, "Sr 4d": 17, "Ir 5d": 15, "Pd 4d": 10, "Ga 4s": 6, "the rest": 8}, "states_at_the_fermi_level_per_eV_per_atom_of_its_element": {"Sr 4d": 0.35, "Ir 5d": 0.31, "Pd 4d": 0.21, "Ga 4s": 0.062, "Ga 4p": 0.45}}, "ground_state": {"method": "r²SCAN", "program": "our DFT code", "energy_above_hull_meV_per_atom": 33, "magnetic_order": "none"}, "notes_on_the_results": {"notes": ["Within 1.5 eV of the Fermi level the density of states, per eV and atom and averaged over about 0.1 eV, is highest (1.07) at the lower end of that range. Within 1.5 eV of the Fermi level it is lowest (0.34) at +0.90 eV."]}, "run_times": {"this_property": ["Our DFT code, r²SCAN single point with density of states, 2 runs (10 atoms, 256 k-points, 1,575-point k-mesh for the density of states): 20 to 22 s each on 16 vCPUs (AMD EPYC).", "Of these, the runs added for the analysis of the shells (methods run: r²SCAN) used 5.9 vCPU-minutes.", "Of these, the runs added for the analysis of the Fermi level (methods run: r²SCAN) used 5.3 vCPU-minutes.", "A calculation may also rest on runs that weren't added for it."]}}